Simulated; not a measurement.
{"formula": "SrPd5Au7", "space_group": "Imm2", "property": "Mössbauer parameters", "of": {"nucleus": "197Au"}, "method": {"name": "r²SCAN", "program": "dft", "known_error": "Those of linear gold(I) were 11 to 38% too small, and those of square-planar gold(III) up to 1.9 mm/s off, most of all where the measured one is near zero."}, "notes": ["Spin–orbit coupling is left out, which can move the gradients at and beside Au. In our tests it moved some heavy elements' by next to nothing, and Bi's in Bi₂Se₃ by over half.", "Where the asymmetry is near 1, the signs and Vzz's axis say little."], "structure": {"cell": {"a": 5.475, "b": 9.284, "c": 9.271}, "sites": [["Sr", "2a", 0, 0, 0], ["Pd", "2b", 0, 0.5, 0.2681], ["Pd", "8e", 0.2501, 0.2495, 0.7501], ["Au", "2a", 0, 0, 0.3447], ["Au", "2a", 0, 0, 0.6621], ["Au", "2b", 0, 0.5, 0.7218], ["Au", "4d", 0, 0.284, 0.4987], ["Au", "4d", 0, 0.3459, 0.0012]], "relaxed_in": "r²SCAN", "starting_structure": "a calculated one from the Alexandria database"}, "values": {"sites": {"Au1": {"isomer_shift_mm_per_s": null, "quadrupole_splitting_mm_per_s": 1.51, "Vzz_1e21_V_per_m2": 12.8, "asymmetry": 0.84, "Vzz_axis": "along c (towards a neighbouring Au)"}, "Au2": {"isomer_shift_mm_per_s": null, "quadrupole_splitting_mm_per_s": 1.51, "Vzz_1e21_V_per_m2": 13.9, "asymmetry": 0.39, "Vzz_axis": "along c (along its bonds to Au and Sr)"}, "Au3": {"isomer_shift_mm_per_s": null, "quadrupole_splitting_mm_per_s": -1.84, "Vzz_1e21_V_per_m2": -17.4, "asymmetry": 0.07, "Vzz_axis": "along b"}, "Au4": {"isomer_shift_mm_per_s": null, "quadrupole_splitting_mm_per_s": -1.93, "Vzz_1e21_V_per_m2": -18.1, "asymmetry": 0.22, "Vzz_axis": "along c"}, "Au5": {"isomer_shift_mm_per_s": null, "quadrupole_splitting_mm_per_s": -1.41, "Vzz_1e21_V_per_m2": -12.5, "asymmetry": 0.63, "Vzz_axis": "at 39° to its shortest bond (to Pd)"}}}, "ground_state": {"method": "r²SCAN", "program": "dft", "energy_above_hull_meV_per_atom": 39, "magnetic_order": "none"}, "notes_on_the_results": {"notes": ["The parameters are for atoms at rest. Velocities are for the γ ray of 77.3 keV. The splitting has the sign of eQVzz, for the ground level's tabulated quadrupole moment Q of +547 mb (Stone, IAEA, INDC(NDS)-0833, 2021). A site's number counts its element's sites in the structure's order.", "At Au1 the isomer shift comes out as +0.16 mm/s.", "At Au2 the isomer shift comes out as +0.66 mm/s.", "At Au3 the isomer shift comes out as +1.38 mm/s.", "At Au4 the isomer shift comes out as +1.53 mm/s.", "At Au5 the isomer shift comes out as +0.32 mm/s.", "By Löwdin's projections in the DFT code, Au2's d orbitals hold 9.75 electrons, and dxy + dx²−y² − (dxz + dyz)/2 − dz² is −0.03, with z along the axis of Vzz; Au3's d orbitals hold 9.73 electrons, and dxy + dx²−y² − (dxz + dyz)/2 − dz² is +0.04, with z along the axis of Vzz; Au4's d orbitals hold 9.74 electrons, and dxy + dx²−y² − (dxz + dyz)/2 − dz² is +0.04, with z along the axis of Vzz. These counts move charge from anions to cations, so they compare only between sites with like neighbours, and to about 0.03 electron. A positive imbalance makes Vzz more positive, but uneven p orbitals, which aren't counted, often outweigh it.", "The isomer shift is against a source in Pt, from the density at the nucleus by a straight line that is fitted to the measured shifts of 12 sites. It misses those by nearly a fifth of their range, so the shift isn't given as a value."]}, "run_times": {"this_property": ["r²SCAN single point with electric field gradients (13 atoms, 864 k-points): 2.4 min on 4 vCPUs (Intel Xeon).", "r²SCAN single point with electric field gradients on a coarser k-mesh as a check (13 atoms, 384 k-points): 58 s on 4 vCPUs (Intel Xeon).", "r²SCAN single point (13 atoms, 384 k-points): 20 s on 16 vCPUs (AMD EPYC).", "Together these used 19 vCPU-minutes."]}}